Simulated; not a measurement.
{"formula": "La3Ru4Ge4", "space_group": "I-43m", "property": "optical response and colour of a metal", "method": {"name": "r²SCAN", "program": "dft", "known_error": "In our tests on 21 metals, its reflectance near 633 nm missed the measured one by 4 percentage points in the median, but by 19 to 28 in copper, TiN and AuAl₂, and in an earlier test by 38 in VN."}, "notes": ["The spectrum is that of independent particles, without local fields or spin–orbit coupling. The free electrons' damping isn't calculated, but taken as 0.1 eV. The transitions between bands are smeared by 0.1 eV, and their lifetimes, which would smooth peaks and dips, are left out.", "A reflectance is a flat surface's at normal incidence, and the colour is that of its mirror reflection in daylight. They and ε are means over polarisations. The film is free-standing and has that mean ε, and the sunlight is AM1.5G. The sphere is far smaller than the wavelength, and a value for a range is a mean over photon energy. The dip is the lowest clear local minimum from 390 to 750 nm, and its place is only rough.", "r²SCAN misplaces the f levels of La, so the transitions from or to them are unreliable.", "The lowest plasmon is taken as the first energy at which ε₁ rises through zero with an ε₂ under 2, or under 5 if that zero is sharp. The strongest peak of energy loss can lie far higher. Over 8 eV ε₁ often grazes zero, so the plasmon can be many eV wide, and another zero could have counted. Its energy hasn't been tested against measurement."], "values": {"unscreened_plasma_energy_of_free_electrons_eV": 2.94, "lowest_plasmon_eV": 13.81, "interband_onset_eV": null, "reflectance_percent": {"450 nm": 49, "550 nm": 48, "633 nm": 51, "650 nm": 50}, "permittivity_at_633_nm": {"ε1": 8.9, "ε2": 22}, "dip_in_reflectance": {"wavelength_nm": 480, "reflectance_percent": 47}, "interband_ε2": {"0.5 eV": 35, "0.75 eV": 15, "1 eV": 9.1, "1.25 eV": 12, "1.5 eV": 23, "2 eV": 22, "3 eV": 19, "5 eV": 10}, "colour_CIELAB": {"L*": 75, "a*": 1, "b*": 0, "C*": 1}, "sunlight_absorbed_by_an_opaque_piece_percent": 50, "daylight_through_a_10_nm_film_percent": 23, "absorption_of_a_small_sphere_in_water_um2_per_um3": {"400 to 700 nm": 11, "700 to 1350 nm": 4.9}, "mean_interband_ε2_from_800_to_2500_nm": 16}, "structure": {"cell": {"a": 7.665}, "sites": [["La", "6b", 0, 0.5, 0.5], ["Ru", "8c", 0.129, 0.129, 0.129], ["Ge", "8c", 0.3107, 0.3107, 0.3107]], "relaxed_in": "r²SCAN", "starting_structure": "a calculated one from the Alexandria database"}, "ground_state": {"method": "r²SCAN", "program": "dft", "energy_above_hull_meV_per_atom": 47, "magnetic_order": "none"}, "notes_on_the_results": {"notes": ["The mean ε₁ first rises through zero at 0.93 eV, but with an ε₂ of 11 that is too damped to count as a plasmon. The lowest zero that is sharp, or has little loss, is the plasmon at 13.81 eV.", "Up to 8 eV, the mean ε₂ of the transitions between bands has a local peak of 23 at 1.6 eV. It is already over 1 at 0.3 eV, the lowest energy that is looked at, so no onset is given. A clear window, in which it stays under 1 just above the plasmon, is looked for only where the plasmon lies under 5 eV.", "Between 0.5 and 5 eV, a small sphere of it in water absorbs with its most prominent peak at 0.92 eV, where its cross-section for each volume is 8.0 μm² per μm³ and ε is −0.36 + 11i. By 5 eV that cross-section has risen further, to 50. The sphere's plasmon needs ε₁ near −3.5 and a small ε₂."]}, "run_times": {"this_property": ["r²SCAN single point with independent-particle optics (11 atoms, 7×7×7 k-mesh, 199 bands, k·p interpolation between the k-points): 97 s on 4 vCPUs (AMD EPYC)."]}}